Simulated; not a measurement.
{"formula": "CaGaF5", "space_group": "C2/c", "property": "phonon spectrum", "method": {"name": "harmonic phonons by finite displacements in r²SCAN", "program": "The DFT code for the forces and phonopy 4.13 for the interpolation, with our own scripts for the force constants and sums", "known_error": "In our tests of r²SCAN on insulators without moments, the highest optical frequency at Γ, without any longitudinal shift, was typically 1.3% from the measured one (91 crystals) and the entropy at 298 K 1.2% (62), with nine in ten within about 6 and 4%, but one soft polar mode was 30% too low."}, "notes": ["The force constants are from frozen waves at 6 distinct wavevectors, on a superlattice that is at least 10 Å across.", "The LO–TO splitting is from Born charges and ε∞ found by perturbation theory with r²SCAN.", "The optical frequencies at Γ are without the shift of the longitudinal modes.", "The sums over the modes are given whether or not the crystal survives to each temperature, and leave out anharmonicity and thermal expansion.", "An instability between the calculated wavevectors could be missed, as could a weak one to a uniform strain.", "The Debye temperature is that of a Debye spectrum with the same mean frequency, and can lie far from the usual one, which rests on the sound waves.", "The dispersion's lines are in the reciprocal axes of the conventional cell, and run from Γ up to the wave that doubles the primitive cell. A point with * is interpolated, which is least sure for the lowest branches, and can make a real mode imaginary. At ζ = 0 the longitudinal modes have their shift for that direction.", "Wavevectors q are in the reciprocal axes of the conventional cell.", "The remaining notes are on the crystal's structure and ground state.", "The gap of a halide in r²SCAN is typically 25 to 35% too narrow, by our tests."], "values": {"has_imaginary_modes": false, "highest_frequency_cm-1": 681, "optical_frequencies_at_gamma_cm-1": [42, 50, 71, 111, 132, 135, 167, 168, 175, 177, 181, 198, 204, 238, 241, 245, 247, 250, 254, 257, 261, 263, 276, 281, 286, 306, 321, 322, 373, 419, 433, 447, 461, 483, 516, 581, 586, 601, 620], "highest_longitudinal_frequency_at_gamma_cm-1": 681, "frequencies_at_zone_boundary_cm-1": {"q = (1/2, 1/2, 0)": [25, 74, 79, 84, 100, 114, 120, 121, 138, 153, 161, 163, 169, 180, 188, 200, 208, 216, 230, 238, 248, 255, 264, 269, 280, 292, 303, 311, 322, 332, 335, 365, 385, 419, 469, 484, 525, 528, 579, 598, 614, 631], "q = (1, 0, 0)": [48, 50, 54, 75, 84, 103, 106, 132, 138, 162, 162, 179, 182, 185, 197, 204, 216, 235, 246, 247, 247, 249, 256, 260, 260, 268, 274, 286, 319, 326, 379, 390, 419, 449, 461, 484, 495, 517, 585, 596, 600, 619], "q = (0, 0, 1/2)": [58, 58, 79, 79, 81, 81, 114, 114, 129, 129, 170, 170, 184, 184, 206, 206, 230, 230, 239, 239, 254, 254, 270, 270, 283, 283, 297, 297, 314, 314, 365, 365, 433, 433, 475, 475, 487, 487, 602, 602, 618, 618], "q = (1/2, 1/2, 1/2)": [63, 83, 84, 93, 96, 106, 117, 130, 131, 134, 161, 165, 171, 179, 214, 216, 228, 228, 242, 242, 248, 250, 252, 260, 260, 270, 302, 303, 323, 330, 341, 358, 402, 426, 464, 472, 523, 528, 594, 603, 611, 618], "q = (1, 0, 1/2)": [76, 76, 90, 90, 94, 94, 128, 128, 149, 149, 163, 163, 180, 180, 204, 204, 208, 208, 239, 239, 242, 242, 255, 255, 286, 286, 302, 302, 335, 335, 350, 350, 445, 445, 464, 464, 498, 498, 592, 592, 620, 620]}, "dispersion_cm-1": {"(ζ, 0, 0)": {"ζ = 0": [0, 0, 0, 42, 50, 71, 111, 133, 135, 167, 168, 175, 177, 181, 198, 204, 238, 245, 247, 250, 254, 257, 261, 263, 275, 281, 286, 306, 307, 321, 325, 373, 419, 433, 447, 462, 483, 517, 586, 601, 620, 681], "ζ = 1/2*": [36, 39, 42, 74, 74, 93, 109, 131, 137, 150, 163, 176, 179, 185, 195, 205, 215, 244, 247, 250, 250, 254, 261, 262, 270, 273, 275, 313, 324, 330, 335, 374, 420, 457, 458, 462, 493, 517, 580, 585, 619, 655], "ζ = 1": [48, 50, 54, 75, 84, 103, 106, 132, 138, 162, 162, 179, 182, 185, 197, 204, 216, 235, 246, 247, 247, 249, 256, 260, 260, 268, 274, 286, 319, 326, 379, 390, 419, 449, 461, 484, 495, 517, 585, 596, 600, 619]}, "(0, ζ, 0)": {"ζ = 0": [0, 0, 0, 42, 50, 71, 111, 133, 136, 168, 168, 177, 181, 198, 204, 207, 238, 241, 247, 249, 250, 257, 261, 263, 276, 281, 286, 295, 318, 321, 322, 385, 419, 433, 447, 461, 516, 567, 581, 586, 608, 620], "ζ = 1/2*": [45, 58, 77, 79, 89, 119, 124, 126, 145, 150, 161, 167, 168, 179, 187, 201, 213, 230, 239, 243, 247, 259, 260, 264, 267, 268, 273, 318, 321, 336, 360, 366, 385, 438, 448, 484, 527, 558, 582, 594, 604, 613], "ζ = 1": [48, 50, 54, 75, 84, 103, 106, 132, 138, 162, 162, 179, 182, 185, 197, 204, 216, 235, 246, 247, 247, 249, 256, 260, 260, 268, 274, 286, 319, 326, 379, 390, 419, 449, 461, 484, 495, 517, 585, 596, 600, 619]}, "(0, 0, ζ)": {"ζ = 0": [0, 0, 0, 42, 50, 71, 111, 135, 144, 167, 168, 175, 177, 195, 199, 204, 238, 242, 245, 250, 252, 254, 257, 261, 263, 281, 286, 306, 321, 322, 371, 373, 419, 433, 447, 483, 484, 535, 586, 601, 618, 620], "ζ = 1/4*": [40, 47, 48, 64, 65, 75, 105, 128, 141, 153, 154, 174, 183, 193, 207, 218, 220, 227, 240, 245, 255, 259, 267, 271, 273, 276, 282, 312, 314, 318, 368, 369, 428, 433, 452, 483, 484, 516, 595, 602, 618, 619], "ζ = 1/2": [58, 58, 79, 79, 81, 81, 114, 114, 129, 129, 170, 170, 184, 184, 206, 206, 230, 230, 239, 239, 254, 254, 270, 270, 283, 283, 297, 297, 314, 314, 365, 365, 433, 433, 475, 475, 487, 487, 602, 602, 618, 618]}}, "density_of_states": {"bin_width_cm-1": 40, "percent_of_modes": [1, 7, 9, 8, 10, 11, 15, 7, 6, 2, 3, 5, 4, 2, 4, 5, 0]}, "mean_frequency_cm-1": 280, "mean_frequency_by_element_cm-1": {"Ca": 233, "Ga": 264, "F": 293}, "debye_temperature_of_the_mean_frequency_K": 538, "widest_gap_cm-1": 12, "branch_groups": [{"branches": 38, "range_cm-1": [0, 567], "kinetic_energy_percent": {"F": 70, "Ca": 16, "Ga": 15}}, {"branches": 4, "range_cm-1": [579, 681], "kinetic_energy_percent": {"F": 87, "Ga": 11}}], "zero_point_energy_meV_per_atom": 52.2, "vibrational_free_energy_meV_per_atom": {"50 K": 52, "100 K": 50, "200 K": 37, "298 K": 16, "600 K": -87, "1000 K": -280}, "vibrational_entropy_J_per_K_mol_atoms": {"50 K": 2.0, "100 K": 6.8, "200 K": 16.5, "298 K": 24.3, "600 K": 40.1, "1000 K": 52.5}, "isochoric_heat_capacity_J_per_K_mol_atoms": {"50 K": 4.0, "100 K": 10.3, "200 K": 17.7, "298 K": 20.9, "600 K": 23.8, "1000 K": 24.5}, "isochoric_specific_heat_at_298_K_J_per_g_K": 0.715, "mean_on_site_force_constant_N_per_m": {"Ca": 147, "Ga": 383, "F": 129}, "rms_displacement_along_one_axis_at_298_K_Å": {"Ca": 0.086, "Ga": 0.077, "F": 0.139}, "rms_displacement_along_one_axis_at_0_K_Å": {"Ca": 0.047, "Ga": 0.037, "F": 0.069}, "rms_displacement_by_axis_at_298_K_Å": {"Ca": {"a": 0.082, "b": 0.087, "c": 0.089}, "Ga": {"a": 0.077, "b": 0.078, "c": 0.076}, "F": {"a": 0.142, "b": 0.134, "c": 0.141}}}, "structure": {"cell": {"a": 8.915, "b": 6.408, "c": 7.56, "beta": 115.21}, "sites": [["Ca", "4e", 0, 0.4552, 0.25], ["Ga", "4a", 0, 0, 0], ["F", "4e", 0, 0.0739, 0.25], ["F", "8f", 0.0127, 0.2924, 0.9714], ["F", "8f", 0.2271, 0.0206, 0.6173]], "relaxed_in": "r²SCAN", "starting_structure": "a calculated one, made by putting other elements into a structure from the Materials Project or the Crystallography Open Database and relaxing it with the learned potential PET-OMat"}, "ground_state": {"method": "r²SCAN", "program": "dft", "energy_above_hull_meV_per_atom": 0, "magnetic_order": "none"}, "notes_on_the_results": {"notes": ["The zone's boundary is listed only where a wave doubles the cell. The softest mode there has 100% of its kinetic energy on F. F moves furthest."]}, "run_times": {"this_property": ["r²SCAN single point, 27 runs (14 atoms, 72 k-points): 11 to 19 s each on 4 vCPUs (AMD EPYC), summing to 6.9 min.", "r²SCAN single point, 81 runs (28 atoms, 36 k-points): 7 to 16 s each on 16 vCPUs (AMD EPYC), summing to 15 min.", "r²SCAN DFPT permittivity and Born charges with their ground state (14 atoms, 60 k-points, further k-points of its own for the field's response): 12 s on 16 vCPUs (AMD EPYC).", "phonopy, phonon spectrum and thermal properties from given force constants (14 atoms): 5 s on 4 vCPUs (AMD EPYC).", "phonopy, phonon density of states from given force constants (14 atoms): 3 s on 4 vCPUs (AMD EPYC).", "phonopy, phonon dispersion from given force constants (14 atoms): 2 s on 4 vCPUs (AMD EPYC).", "Together these used 4.6 vCPU-hours."]}}